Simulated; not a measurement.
{"formula": "BaPdP2", "space_group": "Amm2", "property": "band gap", "method": {"name": "HSE06, without phonons or spin–orbit coupling", "program": "dft", "known_error": "In our tests HSE06 closed several narrow gaps, of up to 0.3 eV, and an optical one of 0.75 eV. A zero can also be false where the real crystal has a lower symmetry."}, "structure": {"cell": {"a": 4.673, "b": 5.562, "c": 7.535}, "sites": [["Ba", "2a", 0, 0, 0], ["Pd", "2b", 0.5, 0, 0.4266], ["P", "4e", 0.5, 0.1916, 0.7147]], "relaxed_in": "r²SCAN+rVV10", "starting_structure": "a calculated one from the Alexandria database"}, "values": {"band_gap_eV": 0.0}, "ground_state": {"method": "r²SCAN+rVV10", "program": "dft", "energy_above_hull_meV_per_atom": 113, "band_gap_eV": 0.0, "magnetic_order": "none"}, "notes_on_the_results": {"notes": ["The remaining notes are on the crystal's structure and ground state.", "The crystal lies 113 meV per atom above another structure of this formula, one from our own calculations in space group Cmcm."]}, "run_times": {"this_property": ["HSE06 single point with band energies (4 atoms, 180 k-points, bands at 8 k-points): 12 s on 16 vCPUs (AMD EPYC)."]}}